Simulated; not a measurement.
{"formula": "PbVO2(SeO3)F", "space_group": "Pbca", "property": "relaxed structure and ground state", "method": {"name": "r²SCAN+D3", "program": "dft", "in_general": "The crystal is relaxed with density functional theory in a plane-wave PAW code, using r²SCAN+D3, with spin. That is r²SCAN, a meta-GGA functional, with the D3(BJ) correction for dispersion forces. DFT starts from a learned potential's guess (PET-MAD or PET-OMat) where that lies near the starting structure, and from the starting structure too where the guess goes far. A few collinear magnetic orders are tried wherever a moment survives, and the relaxation keeps the starting symmetry unless such an order lowers it. All this is at 0 K, for perfectly ordered crystals, without zero-point energy, spin–orbit coupling or a Hubbard U. D3 adds an attraction between pairs of atoms, whose strength goes by their elements and their numbers of neighbours. It is used with Becke–Johnson damping and without its three-body term. D4 has one, but its pair terms differ too, since they depend on charges and have other fitted numbers. In the binding between layers, chains or molecules, that difference outweighed the triples in about half of 38 crystals that we compared. For some elements the pairs' strength can change abruptly with the number of neighbours, which put steps of up to 75 meV per atom in the energies of their measured crystals as we scaled the cells. Such steps turned up with Cr, Mn, Fe, Co, Ni, Ge, Mo, Tc, Ru, Pd, In, Sn, W, Re, Tl and Pb, though seldom with some of them.", "caveats": ["Spin–orbit coupling, which is left out, may narrow this gap. In our tests on 186 insulators with lead, pooled over methods from PBE and r²SCAN to hybrids and G₀W₀, it took 0.3 eV off the gap in the median, and up to 1.4."]}, "notes": ["The dispersion term of r²SCAN+D3 can change abruptly with an atom's number of neighbours. As we scaled measured crystals' cells, this put steps of up to 6 meV per atom in the energies of some with Pb. We didn't check this crystal or its elements' references for such a step. One could make its cell and energy wrong."], "structure": {"cell": {"a": 8.101, "b": 12.914, "c": 9.783}, "sites": [["Pb", "8c", 0.1431, 0.1753, 0.2374], ["V", "8c", 0.0821, 0.5968, 0.9484], ["Se", "8c", 0.1707, 0.5884, 0.5517], ["O", "8c", 0.0453, 0.0168, 0.3725], ["O", "8c", 0.131, 0.6073, 0.3861], ["O", "8c", 0.1402, 0.1515, 0.5675], ["O", "8c", 0.1763, 0.6673, 0.8362], ["O", "8c", 0.2296, 0.0415, 0.0543], ["F", "8c", 0.0977, 0.7026, 0.098]], "relaxed_in": "r²SCAN+D3", "starting_structure": "a measured one from the Crystallography Open Database", "before_relaxation": {"space_group": "Pbca", "cell": {"a": 8.147, "b": 13.026, "c": 9.812}, "sites": [["Pb", "8c", 0.142, 0.1733, 0.2343], ["V", "8c", 0.0827, 0.5972, 0.9502], ["Se", "8c", 0.1724, 0.5891, 0.55], ["O", "8c", 0.0449, 0.0155, 0.3717], ["O", "8c", 0.1336, 0.6076, 0.3845], ["O", "8c", 0.1411, 0.152, 0.5681], ["O", "8c", 0.1766, 0.6664, 0.8364], ["O", "8c", 0.2279, 0.04, 0.054], ["F", "8c", 0.0977, 0.7014, 0.0997]]}}, "values": {"volume_Å3_per_atom": 14.22, "density_g_per_cm3": 5.66, "formation_energy_eV_per_atom": -1.861, "band_gap_eV": 2.94, "least_direct_gap_eV": 2.94, "magnetic_order": "none"}, "measured": ["Measured at an unlisted temperature: a = 8.147 Å, b = 13.026 Å and c = 9.812 Å (Cao et al., Inorganic Chemistry, 2014; COD 4340647). The relaxed volume is 1.7% smaller. In the measured cell, the relaxed fractional coordinates put every atom within 0.05 Å of its measured place."], "notes_on_the_results": {"notes": ["Relaxed PbVO₂(SeO₃)F: space group Pbca, 72 atoms in the primitive cell, 14.22 Å³ per atom, 5.66 g/cm³", "Neighbours: Pb has 6 O at 2.50 to 2.79 Å and 2 F at 2.53 and 2.55 Å [1 more O at 3.24 Å]. V has 5 O (2 at 1.62 to 1.67, 2 at 1.94 to 1.98 and 1 at 2.28 Å, the nearest two 106° apart) and 1 F at 2.01 Å [VO₅F octahedron, uneven bonds, angles 77 to 106°]. Se has 3 O (1 at 1.67 and 2 at 1.74 Å) [SeO₃ trigonal pyramid]. O1 has 2 V at 1.67 and 2.28 Å (98° apart) and 1 Pb at 2.56 Å. O2 has 1 Se at 1.67 Å and 2 Pb at 2.50 and 2.68 Å. O3 and O5 have 1 Se at 1.74 Å, 1 V at 1.94 to 1.98 Å (Se–O–V 123 to 130°) and 1 Pb at 2.59 to 2.79 Å. O4 has 1 V at 1.62 Å and 1 Pb at 2.68 Å (V–O–Pb 158°). F has 1 V at 2.01 Å and 2 Pb at 2.53 and 2.55 Å. The shortest V–V distance is 3.01 Å and Pb–V 3.72 Å.", "Formation energy: −1.861 eV per atom, from fcc Pb (space group Fm-3m), bcc V (space group Im-3m), trigonal Se (space group P3_121), O₂ molecules and F₂ molecules.", "Magnetism: no moments survive from a start with parallel spins.", "Band gap (r²SCAN+D3): 2.94 eV, direct, at Γ. The conduction bands are as low at a point near k = (0, 0, 0.33), to within 0.01 eV. Spin–orbit coupling, which is left out, may narrow this gap. In our tests on 186 insulators with lead, pooled over methods from PBE and r²SCAN to hybrids and G₀W₀, it took 0.3 eV off the gap in the median, and up to 1.4. Here k is in the reciprocal axes of the conventional cell."]}, "run_times": {"this_calculation": ["The learned potential PET-OMat, first guess at the structure, which DFT may not use (72 atoms): 13 s on 4 vCPUs (Intel Xeon).", "r²SCAN+D3 single point (72 atoms, 12 k-points, spin-polarised): 63 s on 16 vCPUs (Intel Xeon).", "r²SCAN+D3 relaxation, 2 runs (72 atoms): 70 s (54 k-points, 2 steps) and 93 s (12 k-points, 10 steps) on 16 vCPUs (Intel Xeon).", "r²SCAN+D3 single point with band energies, 2 runs (72 atoms, 12 k-points): 49 s (bands at 16 k-points) and 1.9 min (bands at 48 k-points) on 16 vCPUs (Intel Xeon).", "s-dftd3, D3 dispersion energies at several volumes (72 atoms): 1 s on 4 vCPUs (AMD EPYC).", "Together these used 1.8 vCPU-hours."]}}